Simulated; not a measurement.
{"formula": "NbMn6Ge6", "space_group": "P6/mmm", "property": "magnetic moments under pressure", "method": {"name": "r²SCAN, from cells of slightly less and more volume with the shape and atoms relaxed, at 0 K", "program": "dft", "known_error": "In our tests of r²SCAN on three strongly magnetic metals, the net moment's fall with pressure was within 12% of the measured one in two of them, but three times too small in YFe₂, and in 29 crystals whose d ln m/d ln V was 1 or more, another meta-GGA found no magnetic order in half, and typically differed by a factor of two in the rest."}, "notes": ["r²SCAN can give V, Cr or Mn moments that are too large, or that the real metal lacks, and may then make it far too soft. In one test, on ten metals in which a third or more of the atoms were of those elements and had at least 1 μB, three bulk moduli were 24 to 43% below the measured ones, and the rest within 18%.", "The remaining notes are on the crystal's structure and ground state.", "r²SCAN can give a metal moments that are too large, or that the real one lacks, and can choose the wrong order."], "caution": "The crystal's structure or ground state is in some doubt; see the notes after the results.", "structure": {"cell": {"a": 5.057, "c": 8.164}, "sites": [["Nb", "1a", 0, 0, 0], ["Mn", "6i", 0.5, 0, 0.25], ["Ge", "2c", "1/3", "2/3", 0], ["Ge", "2d", "1/3", "2/3", 0.5], ["Ge", "2e", 0, 0, 0.3261]], "relaxed_in": "r²SCAN", "starting_structure": "a calculated one, made by putting other elements into a structure from the Materials Project or the Crystallography Open Database and relaxing it with the learned potential PET-OMat"}, "values": {"log_moment_slope_with_log_volume": 0.95, "hydrostatic_bulk_modulus_GPa": 149}, "ground_state": {"method": "r²SCAN", "program": "dft", "energy_above_hull_meV_per_atom": 30, "magnetic_order": "antiferromagnetic", "kind_of_order_is_decided_in_this_method": false}, "notes_on_the_results": {"notes": ["With 2% less and more volume (steps of 0.02 in ln V), and the shape and atoms relaxed, in the same magnetic order, the pressure changes by +3.14 and −2.81 GPa, which is a bulk modulus of 149 GPa. Each 1% of volume changes a by 0.32% and c by 0.35%.", "The integral of the spin density's size, which is 1.28 μB per atom, changes by −1.89% when squeezed and by +1.93% when stretched, so d ln m/d ln V is 0.95.", "The remaining notes are on the crystal's structure and ground state.", "The magnetic order is undecided, since the lowest states are too close to rank with confidence."]}, "run_times": {"this_property": ["r²SCAN relaxation in a fixed cell, 5 runs (26 atoms, 300 k-points, spin-polarised): from 67 s (3 steps) to 97 s (4 steps) on 16 vCPUs, summing to 6.6 min."]}}